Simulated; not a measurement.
{"what": "The passage of one Co atom through monolayer 1H-WS₂ with a vacancy of one W and all its six S neighbours.", "series": ["Metals through monolayer 1H-WS₂ with a vacancy of one W and all its six S neighbours (the metal changes)", "Co through openings in monolayer 1H-WS₂ (the opening changes)"], "method": "Plane-wave PAW DFT in our DFT code, with a smooth cutoff about 510 eV, Gaussian smearing of 0.01 eV, a dipole correction and a search for lower electronic states at each minimum and top. Structures, and every value that names no other method, are from r²SCAN+rVV10 on Γ alone, at its own lattice constant. The values of HSE06+rVV10, rev-vdW-DF2, RPBE are single points at those structures, and not their own minima or saddles. HSE06's rVV10 has our DFT code's own fitted damping. RPBE has no dispersion. Each value under energies includes the change that r²SCAN+rVV10 gave on a Γ-centred 3×3 k-mesh. The periodic cell is neutral, with one guest, and the sheet free-standing, with no substrate, metal film or field. Energies are static, with no zero-point or thermal terms, and with collinear spin and no spin–orbit coupling.", "search": "The learned potential PET-MAD-S 1.6 proposed the structures: it dropped the atom on up to ten spots of each face (or of one, where they're alike) and put it at 16 random places in the sheet, all within 3.8 Å of the defect's middle. The minima and tops given here were then relaxed in r²SCAN+rVV10, with every atom free and the cell fixed, the tops by a climbing elastic band. The atom was also dropped into the widest channel in r²SCAN+rVV10 itself. The path is the lowest over all those hops, which may be joined through copies by symmetry. Hops that looked far lower than the highest weren't climbed. No path was tried on which the atom stays behind in place of one of the sheet's, so a lower route may exist.", "lab_check": "The barriers are unchecked, as we found no measured one for a metal's passage through a known opening. Against related measurements, mostly on supported sheets or bulk crystals, r²SCAN+rVV10 missed two of our marks. Taking a top under the free atom's energy plus 0.3 eV as passable, it gave 4 of 5 reported outcomes (3 of them inferred with DFT's help), but not the only one that was blocked, Au at bilayer silica. For K on graphene it gave a binding 46% (0.46 eV) stronger, and a height just over 7% lower, than those on graphite, against marks of 25% and 7%. It met our marks on 6 bond lengths in graphene's holes (1.2% off on average; 4 are EXAFS fits of N-doped carbon powders) and on adatoms' sites and magnetism (5 of 6 right, but not Co's site).", "known_errors": "The search can miss a lower path or minimum. A second one, with other random starts and twice the effort, moved 5 of 58 random cases' barriers by over 0.1 eV: one down by 0.4 eV (53%), and four up by 8 to 14%. Another learned potential led DFT to a barrier over 0.1 eV lower in 2 of 27 (by 4 to 5%), and to such a deeper minimum in 1 of 28 (by 7% of its binding). Cells about twice as large moved 10 barriers by 0.05 eV on average (1.5% of their mean, but 45% of the smallest), and their binding energies by up to 7%, though the cases that depend most on the k-mesh weren't among them. In 4 cases VASP, on the same structures, differed by up to 0.02 eV in the barrier (at most 8%) and up to 0.13 eV in the binding energy (29% of that one).", "definitions": "A minimum counts if the guest has pulled none of the sheet's atoms from its place and lies within 4.6 Å of the defect's axis, or else only where no other was found. A landing is the lowest such one that an atom dropped from that side relaxed into, which can lie within the sheet, or at which the proposed paths stopped at over 2.1 Å from the middle on that side, if the way from there has the same top. A barrier is the path's top over that landing, so it leaves out the energy to get away again afterwards. The binding energy is the free atom's and the empty sheet's, less that of the deepest minimum that counts, which needn't lie on the path. A height is over the sheet's middle plane, as that lies about the atom. The solid metal is hcp Co.", "empty_sheet": {"cell": "W26S48", "unstrained_lattice_constant_A": 3.17, "faces_are_alike": true, "widest_straight_channel_radius_to_the_nuclei_A": 3.11, "cell_moment_muB": {"r²SCAN+rVV10": 4.0, "HSE06+rVV10": 4.0, "rev-vdW-DF2": 2.0, "RPBE": 4.0}, "highest_filled_and_lowest_empty_level_from_the_upper_vacuum_eV": {"r²SCAN+rVV10": [-5.6, -5.21], "HSE06+rVV10": [-5.9, -5.0]}, "about": "This is the lowest form that was found from starts near the plain cut. One whose atoms have hopped to other sites could be lower.", "largest_move_as_the_opening_relaxed_A": 0.34}, "free_atom_moment_muB": {"r²SCAN+rVV10": 3.0, "HSE06+rVV10": 3.0, "rev-vdW-DF2": 3.0, "RPBE": 3.0}, "outcome": "From above the atom relaxes as far as it does from below, so no barrier was found on the way in. What holds it back is the depth of its minimum. In r²SCAN+rVV10 the opening holds the atom 3.8 eV more tightly than the perfect sheet does, so getting away costs more than passing.", "energies": {"barrier_from_above_eV": {"r²SCAN+rVV10": 0.0}, "binding_energy_eV": {"r²SCAN+rVV10": 5.97, "HSE06+rVV10": 5.33, "rev-vdW-DF2": 6.1, "RPBE": 5.54}, "deepest_minimum_over_the_solid_metal_eV": {"r²SCAN+rVV10": -1.08}, "deepest_minimum_over_an_adatom_on_the_perfect_sheet_eV": {"r²SCAN+rVV10": -3.83, "HSE06+rVV10": -4.19, "rev-vdW-DF2": -3.59, "RPBE": -3.84}}, "agreement": {"binding_energy": "The 4 functionals span 0.77 eV (13% of r²SCAN+rVV10's value), and agree on the sign."}, "landing_from_above": {"height_A": -0.0, "nearest_neighbours_A": {"W": [2.95, 2.95, 2.96, 2.96, 2.98, 2.98]}, "guest_hirshfeld_moment_muB": 2.35, "guest_bader_charge_e": 0.14, "largest_move_of_a_sheet_atom_A": 0.24, "cell_moment_muB": {"r²SCAN+rVV10": 3.0, "HSE06+rVV10": 3.0, "rev-vdW-DF2": 3.0, "RPBE": 3.0}, "highest_filled_and_lowest_empty_level_from_the_upper_vacuum_eV": {"r²SCAN+rVV10": [-5.77, -5.33], "HSE06+rVV10": [-6.03, -5.35]}}, "structures": {"about": "Cartesian positions in Å, from r²SCAN+rVV10, of the guest and of 24 of the sheet's atoms about its way.", "cell": [[14.265, 8.236, 0.0], [-14.265, 8.236, 0.0], [0.0, 0.0, 17.0]], "empty": ["W 3.11 -0.20 0.00", "S 4.69 -0.93 1.57", "S 4.69 -0.93 -1.57", "S -2.88 1.66 1.50", "S -2.88 1.66 -1.50", "W -1.35 2.82 0.00", "S -1.54 4.54 1.58", "S -1.54 4.54 -1.58", "W 1.37 2.82 0.00", "S 2.90 1.68 1.51", "S 2.90 1.68 -1.51", "S 1.55 4.55 1.58", "S 1.55 4.55 -1.58", "W -1.76 -2.60 0.00", "S -0.01 -3.35 1.51", "S -0.01 -3.35 -1.51", "W 1.73 -2.59 0.00", "S 3.15 -3.60 1.57", "S 3.15 -3.60 -1.57", "S -3.16 -3.61 1.58", "S -3.16 -3.61 -1.58", "S -4.70 -0.94 1.58", "S -4.70 -0.94 -1.58", "W -3.11 -0.24 0.00"], "landing_from_above": ["Co 0.01 -0.01 0.00", "W 2.96 -0.07 0.00", "S 4.61 -0.88 1.55", "S 4.61 -0.88 -1.55", "S -3.01 1.74 1.54", "S -3.01 1.74 -1.54", "W -1.42 2.61 0.00", "S -1.55 4.43 1.55", "S -1.55 4.43 -1.55", "W 1.41 2.59 0.00", "S 3.00 1.73 1.55", "S 3.00 1.73 -1.55", "S 1.54 4.42 1.55", "S 1.54 4.42 -1.55", "W -1.54 -2.52 0.00", "S 0.00 -3.46 1.55", "S 0.00 -3.46 -1.55", "W 1.55 -2.53 0.00", "S 3.07 -3.56 1.55", "S 3.07 -3.56 -1.55", "S -3.06 -3.55 1.55", "S -3.06 -3.55 -1.55", "S -4.61 -0.88 1.55", "S -4.61 -0.88 -1.55", "W -2.97 -0.07 0.00"]}, "run_times": ["relaxation with r²SCAN+rVV10 in our DFT code (3 atoms): 5 s on 8 vCPUs (AMD EPYC).", "starting structures, relaxed by the learned potential PET-MAD-S 1.6 (74 atoms): 61 s on 4 vCPUs (AMD EPYC).", "r²SCAN+rVV10 relaxations in our DFT code, with searches for lower electronic states, 23 runs (74 to 75 atoms): 188 to 1,079 s each on 16 vCPUs (AMD EPYC).", "a search for resting places and paths, by the learned potential PET-MAD-S 1.6 (75 atoms): 163 s on 8 vCPUs (AMD EPYC).", "single points in our DFT code, with searches for lower electronic states, by r²SCAN+rVV10, rev-vdW-DF2, RPBE, 3 runs (1 to 75 atoms): 174 to 1,479 s each on 16 vCPUs (AMD EPYC).", "HSE06+rVV10 single point in our DFT code, started from r²SCAN+rVV10's, with searches for lower electronic states (75 atoms): 3,733 s on 16 vCPUs (AMD EPYC).", "HSE06+rVV10 single point in our DFT code, started from r²SCAN+rVV10's, with searches for lower electronic states, 2 runs (1 to 74 atoms): 36 to 86 s each on one H200.", "r²SCAN+rVV10 relaxation of the solid metal in our DFT code (2 atoms): 12 s on 8 vCPUs (AMD EPYC)."]}